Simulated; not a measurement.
{"formula": "CoGe", "space_group": "C2/m", "property": "phonon-limited electrical resistivity", "method": {"name": "Harmonic phonons and their coupling to the electrons by linear response in r²SCAN, without spin–orbit coupling, and then the Boltzmann equation, whose result our own script scales to the converged plasma energy", "program": "dft", "known_error": "In our tests it gave 0.35 to 1.6 times the measured resistivities of 37 compounds, and typically 0.85 times."}, "notes": ["The mesh of phonons stands for a supercell 11 Å wide. The electrons' smearing of 0.4 eV, with which the phonons were calculated, can hide a weak charge-density wave. For the sums over the Fermi surface, the phonons and their coupling were interpolated onto a much denser mesh.", "The resistivity that is given without an axis is the inverse of the conductivity's mean over directions, the mean free path is a mean too, and the plasma energy a root mean square.", "In our tests on 20 superconductors, λ in r²SCAN was typically 1.5 times the value inferred from experiment.", "The remaining notes are on the crystal's structure and ground state.", "r²SCAN puts the magnetic metals Cr, Fe and Co too low in energy beside many of their compounds, so one that has been made can seem unstable, most of all where that element is among its competing phases."], "caution": "The crystal's structure or ground state is in some doubt; see the notes after the results.", "structure": {"cell": {"a": 11.608, "b": 3.715, "c": 4.873, "beta": 99.31}, "sites": [["Co", "2a", 0, 0, 0], ["Co", "2c", 0, 0, 0.5], ["Co", "4i", 0.1955, 0, 0.3253], ["Ge", "4i", 0.1838, 0, 0.8179], ["Ge", "4i", 0.4312, 0, 0.7197]], "relaxed_in": "r²SCAN", "starting_structure": "a calculated one from the Materials Project"}, "values": {"resistivity_300K_microohm_cm": 15, "principal_resistivity_300K_microohm_cm": [6.4, 37, 53], "directions_of_principal_resistivity": ["along b", "at 7° to c", "at 2° to a"], "resistivity_rise_300K_percent_per_K": 0.37, "resistivity_77K_microohm_cm": 2.2, "resistivity_of_8nm_wire_along_best_of_three_axes_300K_microohm_cm": 9.4, "current_weighted_mean_free_path_300K_nm": 8.0, "drude_lifetime_300K_fs": 17, "electronic_thermal_conductivity_by_wiedemann_franz_300K_W_per_m_K": 49, "plasma_energy_eV": 4.4, "principal_plasma_energy_eV": [2.4, 3.2, 6.5], "directions_of_principal_plasma_energy": ["at 6° to a", "at 3° to c", "along b"], "root_mean_square_fermi_speed_1e6_m_per_s": 0.46, "states_of_both_spins_at_fermi_level_per_eV_per_atom": 0.47, "electron_phonon_coupling_lambda": 0.28, "transport_electron_phonon_coupling": 0.26, "phonon_energy_below_which_half_of_the_transport_coupling_lies_meV": 18, "phonon_energy_below_which_half_of_the_resistivity_at_77K_lies_meV": 14}, "measured": ["Measured on CoGe (phase not stated): resistivity 220 μΩ cm (300 K, approximate value, undoped)."], "ground_state": {"method": "r²SCAN", "program": "dft", "energy_above_hull_meV_per_atom": 58, "magnetic_order": "none"}, "notes_on_the_results": {"notes": ["In μΩ cm, the resistivity is 1207 times the transport coupling, λ_tr, over the square of the plasma energy in eV, times 0.95 for how fully 300 K excites the phonons, and times 0.96 for the rest: the current favours the states that scatter least, and the bands change within kT of the Fermi level. The rise with temperature and the value at 77 K are by Ziman's formula, which at 77 K lay 10 to 80% above the full Boltzmann equation in our tests.", "The wire is a square one along b, the best of three directions at right angles, whose walls scatter every electron diffusely. Wires in other directions may differ: in our two tests on cubic metals, they gave up to 7% more in NiAl, and about twice as much in ReO₃.", "The mean free path isn't scaled to the converged plasma energy, and its convergence with the mesh for the Fermi surface wasn't checked. With an eighth of the points on the mesh for the Fermi surface, the resistivity comes out within 1%, and changes by up to 2% along single directions, and the wire's differs by 5%. The full mesh's density of states is within 3% of the converged one. The phonons' own mesh wasn't refined. At q = (0.5, 0.5, 0), q = (0.5, 0.5, −0.5), q = (1, 0, 0) and q = (1, 0, −0.5) in the reciprocal axes of the cell that is given, where a distortion would double the primitive cell, the phonons are merely interpolated, so an instability there could be missed.", "The remaining notes are on the crystal's structure and ground state.", "The crystal lies 58 meV per atom above another structure of this formula, one built by analogy with a form of NiGe, in space group Pnma."]}, "run_times": {"this_property": ["r²SCAN single point (8 atoms, 100 k-points): 6 s on 4 vCPUs (AMD EPYC).", "r²SCAN single point (8 atoms, 972 k-points): 9 s on 16 vCPUs (AMD EPYC).", "r²SCAN relaxation (8 atoms, 392 k-points, 5 steps): 11 s on 16 vCPUs (AMD EPYC).", "r²SCAN DFPT electron–phonon coupling with its ground state, Boltzmann resistivity and Eliashberg equations (8 atoms, 324 k-points, 12-point q-mesh, 6,144-point fine k- and q-mesh): 3.2 h on 60 vCPUs (Intel Xeon).", "Together these used 195 vCPU-hours."]}}